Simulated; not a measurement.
{"formula": "LiSr2(CN2)Br3", "space_group": "Fd-3m", "property": "Bader charges", "method": {"name": "r²SCAN, with Bader's analysis of the density", "program": "our DFT code", "known_error": "In our tests on over 100 crystals, our DFT code's and VASP's mean charges of an element differed by 0.01 e in the median, and by about 0.3 e at most, in perchlorates, where our DFT code's match a calculation with all the electrons."}, "notes": ["A Bader charge is not an oxidation state: in a salt it's usually smaller, and in an alloy it also counts how the atoms share the space.", "Our own script averages the atoms' charges, and gives any maximum of the density on a bond between two like atoms of a non-metal or metalloid to those atoms.", "The remaining notes are on the crystal's structure and ground state.", "The gap in r²SCAN is typically 20 to 30% too narrow, by our tests."], "values": {"mean_charges_e": {"Li": 0.92, "Sr": 1.62, "C": 1.73, "N": -1.66, "Br": -0.85}, "mean_basin_volumes_Å3": {"Li": 4.0, "Sr": 18.6, "C": 6.5, "N": 16.9, "Br": 38.1}}, "structure": {"origin_choice": 2, "cell": {"a": 14.632}, "sites": [["Li", "16c", 0, 0, 0], ["Sr", "32e", 0.2783, 0.2783, 0.2783], ["C", "16d", 0.5, 0.5, 0.5], ["N", "32e", 0.4517, 0.4517, 0.4517], ["Br", "48f", 0.3211, 0.125, 0.125]], "relaxed_in": "r²SCAN", "starting_structure": "a calculated one from the Materials Project"}, "ground_state": {"method": "r²SCAN", "program": "our DFT code", "energy_above_hull_meV_per_atom": 0, "magnetic_order": "none"}, "run_times": {"this_property": ["Our DFT code, r²SCAN single point with Bader charges (36 atoms, 4×4×4 k-mesh): 39 s on 4 vCPUs (AMD EPYC)."]}}